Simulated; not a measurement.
{"formula": "InAlSb2", "space_group": "R3m", "property": "point defect", "of": {"defect": "In on Al's site"}, "method": {"name": "r²SCAN+rVV10 supercell at one k-point, searched from several starting structures in PBEsol, corrected for its size, and set against HSE06's band edges", "program": "VASP 6.6.1, with our DFT code for the band edges and the permittivity, and pydefect 0.10.1 for the correction", "known_error": "This sort of defect wasn't checked systematically, but donors' levels deeper than 0.1 eV were 0.4 eV from measured ones on average, and anion vacancies' 0.6 eV; formation energies were 0.5 eV off for Schottky and Frenkel pairs, nearly all in halides, and a like calculation of neutral oxygen vacancies was 0.8 eV off."}, "notes": ["Charges from +2 to −2 were calculated, in a supercell of 48 atoms whose images lie 11.9 Å apart. There, at one mean-value k-point, away from Γ, VASP relaxed 17 defect structures with PBEsol, and then, with r²SCAN+rVV10, the best at each charge that the defect held. A relaxation stops, often at its first step in the second functional, once it is predicted to gain under 4 meV more in the first or 8 meV in the second, and that gain is counted. One that runs out of steps may have up to 50 meV left. The size correction (after Kumagai and Oba) uses a static permittivity of 13.6 to 13.7 by axis.", "An electron that might trap itself beside it wasn't sought. Only the nearest neighbours are listed, so longer bonds may be left out.", "The remaining notes are on the crystal's structure and ground state.", "Without spin–orbit coupling, a narrow gap in r²SCAN+rVV10 of a compound of Sb, Te, Hg or Tl can be too wide as well as too narrow.", "With spin–orbit coupling a gap in r²SCAN+rVV10 is usually too narrow, so it needn't be nearer the real one than the gap without."], "caution": "Some of these results are doubtful; see the notes after them.", "structure": {"cell": {"a": 4.48, "c": 21.959}, "sites": [["In", "3a", 0, 0, 0], ["Al", "3a", 0, 0, 0.4989], ["Sb", "3a", 0, 0, 0.1285], ["Sb", "3a", 0, 0, 0.6199]], "relaxed_in": "r²SCAN+rVV10", "starting_structure": "a calculated one from the Alexandria database"}, "values": {"host_band_gap_eV": 1.16, "stable_charges": [0], "transition_levels": [], "formation_energy_with_fermi_level_at_valence_band_top_eV": {"0": -0.1}, "formation_energy_with_fermi_level_in_mid_gap_eV": -0.1, "growth_for_these_energies": {"favours_the_defect": "most", "chemical_potentials_from_elements_at_0_K_eV": {"In": 0.0, "Al": -0.07}, "in_equilibrium_with": ["the phases into which the crystal would decompose, in its place", "solid AlSb from the Materials Project", "solid InSb from the Materials Project"]}}, "ground_state": {"method": "r²SCAN+rVV10", "program": "our DFT code", "energy_above_hull_meV_per_atom": 15, "magnetic_order": "none"}, "notes_on_the_results": {"notes": ["Aligned by the mean electrostatic potential, HSE06's valence-band top lies 0.16 eV below r²SCAN+rVV10's, and its conduction-band bottom 0.07 eV above r²SCAN+rVV10's, whose gap is 0.93 eV with the supercell's settings. These values leave out spin–orbit coupling, which narrows the ground state's gap by 0.22 eV. Unless it is said below, a deep level stays put while those edges move, so its depth changes by that edge's shift.", "The defect is neutral at every Fermi level, with no level in the gap.", "At a charge of 0, it has 4 Sb at 2.80 to 2.84 Å, where Al had 4 Sb at 2.66 to 2.71 Å.", "These energies put the crystal 14 meV per atom above its competing phases of other formulas, which is within the functional's error, so it is taken as level with them, which narrows the chemical potentials' range or fixes them.", "With the Fermi level at the valence-band top, the formation energy is 3.32 eV at a charge of −2. By these runs that charge is never stable, and in a larger cell the defect may not keep it.", "When neutral it costs about nothing, so it mixes freely with the host.", "The remaining notes are on the crystal's structure and ground state.", "The crystal lies 15 meV per atom above another structure of this formula, one from Alexandria in space group I-42d."]}, "run_times": {"this_property": ["Our DFT code, r²SCAN single point, 2 runs (4 atoms): 4 s (108 k-points) and 7 s (338 k-points) on 4 vCPUs (AMD EPYC).", "Our DFT code, r²SCAN single point with band energies, 3 runs (4 atoms, 196 k-points): from 6 s (bands at 3 k-points) to 10 s (bands at 98 k-points) on 4 vCPUs (AMD EPYC), summing to 25 s.", "Our DFT code, HSE06 single point (4 atoms, 108 k-points): 15 s on 16 vCPUs (AMD EPYC).", "Our DFT code, r²SCAN DFPT Γ-point phonons, permittivity and Born charges with their ground state (4 atoms, 196 k-points, 9×9×9 k-mesh for the density and further k-points of its own for the field's response): 57 s on 16 vCPUs (AMD EPYC).", "pydefect, finite-size charge corrections, 14 runs: 2 to 3 s each on 4 vCPUs (Intel Xeon), summing to 34 s.", "Its runs, timed or not, include those on the perfect crystal, and any on an element, but not those behind its hull of competing phases."]}}